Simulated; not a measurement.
{"formula": "Sr3InP3", "space_group": "Pnma", "property": "surface energy and band edges", "of": {"face": "(1 0 1)", "termination": "Sr (out of SrP), with P (out of SrP) at 0.37 Å and Sr at 0.47 Å beneath it as cut"}, "method": {"name": "r²SCAN+rVV10 on a slab, with HSE06 for the band edges that are marked so", "program": "dft", "known_error": "In our tests on ten faces, ionisation energies were on average 0.4 eV off in HSE06 and 0.8 in r²SCAN, and up to 1.1 and 1.7 too low (MgO), and seven faces' affinities 0.3 and 0.4 eV off on average, and up to 0.9 and 1.2; the surface energy is untested."}, "notes": ["Those differ slightly, which adds to the error of any difference between the runs, and can by itself fail a check.", "The band edges are the crystal's own, and leave out the face's states in the gap.", "The cut isn't flat, but goes round some atoms.", "The slab is bare and stoichiometric. A learned potential (PET-OMat) chose its cut and starting positions, from which r²SCAN+rVV10 relaxed it, with its middle held. A reconstruction may have been missed."], "caution": "The crystal's structure or ground state is in some doubt; see the notes after the results.", "structure": {"cell": {"a": 12.818, "b": 4.324, "c": 13.825}, "sites": [["Sr", "4c", 0.0737, 0.25, 0.1045], ["Sr", "4c", 0.2742, 0.25, 0.2935], ["Sr", "4c", 0.3562, 0.25, 0.003], ["In", "4c", 0.0526, 0.25, 0.7018], ["P", "4c", 0.0467, 0.25, 0.3564], ["P", "4c", 0.0952, 0.25, 0.885], ["P", "4c", 0.2416, 0.25, 0.6281]], "relaxed_in": "r²SCAN+rVV10", "starting_structure": "a measured one from the Crystallography Open Database", "slab": {"atoms": 84, "thickness_A": 28.2, "surface_cell": {"a": 4.32, "b": 18.85, "gamma": 90.0}}}, "values": {"surface_energy_J_per_m2": 0.78, "ionisation_energy_eV": 2.77, "electron_affinity_eV": 1.71, "ionisation_energy_hse06_eV": 2.95, "electron_affinity_hse06_eV": 1.52, "gap_at_face_eV": 0.57, "filled_surface_states_above_valence_top_eV": 0.27, "empty_surface_states_below_conduction_bottom_eV": 0.23, "tensile_surface_stress_averaged_over_directions_N_per_m": -0.1, "outer_atoms_move_out_from_slab_middle_A": {"Sr": 0.07}}, "ground_state": {"method": "r²SCAN+rVV10", "program": "dft", "energy_above_hull_meV_per_atom": 0, "magnetic_order": "none"}, "notes_on_the_results": {"notes": ["The cut breaks 12.3 Sr–P (3.04 to 3.22 Å) bonds per nm², besides 2.5 Sr–P (3.72 Å) contacts, for the two new faces together.", "The remaining notes are on the crystal's structure and ground state.", "Learned potentials relaxed some other structures of this formula and put them higher, and DFT didn't calculate them, so one may still be lower.", "At its size, the gap in r²SCAN+rVV10 is typically 20 to 40% too narrow, by our tests, and can be under half the real one."]}, "run_times": {"this_property": ["The learned potential PET-OMat, first guess at the structure, which DFT may not use (28 atoms): 11 s on 4 vCPUs (AMD EPYC).", "The learned potential PET-OMat, screening and relaxations of candidate slabs, 3 runs (at most 128 atoms): from 84 s (1 face) to 8.8 min (13 faces) on 16 vCPUs (AMD EPYC), summing to 13 min.", "r²SCAN+rVV10 relaxation in a fixed cell, 6 runs (cell with vacuum): from 26 s (28 atoms, 8 k-points, 5 steps) to 2.4 min (84 atoms, 12 k-points, 6 steps) on 16 vCPUs (AMD EPYC), summing to 6.2 min.", "r²SCAN+rVV10 single point, 10 runs: from 13 s (28 atoms, 8 k-points, cell with vacuum) to 77 s (84 atoms, 14 k-points, cell with vacuum) on 16 vCPUs (AMD EPYC), summing to 4.9 min.", "r²SCAN+rVV10 single point, 2 runs (28 atoms): 27 s (20 k-points) and 32 s (3 k-points, cell with vacuum) on 4 vCPUs (AMD EPYC).", "r²SCAN+rVV10 single point with band energies, 4 runs: from 10 s (28 atoms, 24 k-points, bands at 1 k-point) to 3.6 min (84 atoms, 14 k-points, bands at 15 k-points, cell with vacuum) on 16 vCPUs (AMD EPYC), summing to 6.9 min.", "r²SCAN+rVV10 single point with band energies (28 atoms, 12 k-points, bands at 1 k-point): 21 s on 4 vCPUs (AMD EPYC).", "HSE06 single point (28 atoms, 12 k-points): 26 s on 32 vCPUs (AMD EPYC).", "HSE06 single point, 3 runs (cell with vacuum): from 2.7 min (28 atoms, 3 k-points) to 34 min (56 atoms, 4 k-points) on 16 vCPUs (AMD EPYC), summing to 49 min.", "Together these used 22 vCPU-hours.", "These runs were for 3 cuts of its faces together."]}}